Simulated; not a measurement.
{"material": "amorphous SrTiO₃", "defect": "electrons trapped by the film itself, singly and as a closed-shell pair", "method": "These results are calculated by density functional theory, in the hybrid HSE06 unless a key names another functional. The film is modelled by 6 periodic cells, with no surface, which were chosen from 8 for a low energy and a wide gap. First the learned potential PET-MAD-S 1.6 quenched them from the melt at about 60 K/ps, with springs to keep hot anions from pairing. r²SCAN then aged each by keeping whichever of over 100 local disturbances lowered it, and r²SCAN+rVV10 relaxed it to zero stress. Plain r²SCAN then relaxed its atoms once more. Each site is one cell, with the deepest trap that was found in it at each charge. A pair can lie elsewhere than a single carrier, or switch several bonds, so U needn't be one trap's. Our plane-wave PAW DFT code relaxed each charge at fixed volume and spin, first in r²SCAN (500 eV) from distorted starts and from the neighbouring charges' structures, and then in HSE06 (450 eV) from the best of those, at Γ. Spin–orbit coupling and zero-point motion are left out. Charged cells have Kumagai and Oba's correction, and vertical levels that of Gake et al., both in our own code, with the film's dielectric constants from perturbation theory in r²SCAN, at Γ in one to three of its cells.", "known_error": "In our tests, mostly on vacancies, H and main-group guests in oxides and nitrides, a site's thermodynamic level in HSE06 moved by 0.05 eV in VASP at the same structures (root mean square), by 0.2 in a cell four times as large, and by 0.2 with 60% more starts, which moved a mean of six sites by 0.1. Most hardly moved, and a few by 1 eV or more. Those starts moved HSE06's vertical levels by 0.4 eV, and formation energies in both HSE06 and r²SCAN by 0.2, apart from two sites in Si₃N₄. Where we compared them, HSE06's gaps of such cells lay from about 1.5 eV under measured ones (SiO₂ and AlN) to about 1 over (Nb₂O₅), so whether a level near an edge is in a real film's gap isn't settled.", "check_against_measurements": "In HSE06, eleven vertical levels in amorphous oxides were 0.9 eV from measured absorption, photoemission and detrapping energies (root mean square), which misses our bar of 0.6, though an absorption also has the attraction that these leave out. The error in a change was 1.2 eV, against 2.1 for predicting none. HSE06's thermodynamic levels in two silicate glasses failed against redox potentials in melts: under 80% of pairs were in order, and changes were worse than predicting none. A melt compensates each charge and these cells don't, and the errors follow the defect's charge, by about 1 eV for each unit.", "definitions": "A level is the Fermi level at which two relaxed charges are equal in energy, whatever barrier lies between them. A vertical level keeps the atoms of its first charge, and has no attraction between electron and hole. Each method's edges are its own highest filled and lowest empty levels of the same cell with nothing added. They can be tail states, and they and the film's own traps can lie on the miscoordinated atoms that a fast quench leaves. U is the level at which a charge gains an electron less that at which it loses one. A carrier counts as spread if under about half of it lies in a sphere of 15 atoms' volume. So small a cell can't hold a shallow, hydrogen-like state. A state with no unpaired electron is spin-restricted. Each method has its own state of each charge, which is the lowest that it found, except that one with a spread carrier has to be 0.7 eV lower to count. Charges that weren't tried can be lower, as the film itself can trap further carriers. A bond is any contact within 0.45 Å of the covalent radii's sum that no third atom bridges at over 80°. An atom's spin or share is that in its Voronoi cell.", "charges_tried": ["0", "−1", "−2"], "site": "1 of 6", "the_host_cells_atoms_by_number_of_bonds_in_r2scan": {"O": {"2": 1, "3": 10, "4": 48, "5": 4}, "Sr": {"5": 1, "6": 8, "7": 9, "8": 2, "9": 1}, "Ti": {"4": 3, "5": 17, "6": 1}}, "structure_before_relaxing_made_from_the_r2scan_host": {"lattice_angstrom": [[11.994, 0.197, -0.07], [0.201, 11.336, -0.005], [-0.07, -0.004, 11.372]], "positions_angstrom": {"O1": [6.09, 8.3, 1.31], "O2": [8.15, 10.13, 2.03], "O3": [11.66, 6.28, 7.57], "O4": [7.98, 3.08, 9.49], "O5": [3.28, 1.08, 1.84], "O6": [11.63, 4.36, 5.38], "O7": [2.01, 10.99, 9.02], "O8": [2.81, 3.85, 11.35], "O9": [4.29, 8.59, 3.77], "O10": [4.57, 6.21, 6.35], "O11": [7.09, 2.88, 3.78], "O12": [4.93, 10.62, 11.41], "O13": [2.31, 11.49, 6.18], "O14": [8.12, 6.04, 11.34], "O15": [1.12, 10.56, 0.79], "O16": [10.09, 4.33, 10.76], "O17": [11.24, 0.11, 7.97], "O18": [6.34, 3.1, 7.26], "O19": [0.9, 2.16, 8.48], "O20": [9.25, 8.57, 6.23], "O21": [9.56, 2.93, 4.23], "O22": [7.79, 4.93, 5.82], "O23": [4.37, 6.12, -0.12], "O24": [10.22, 0.07, 12.96], "O25": [8.97, 10.88, 7.54], "O26": [0.01, 1.77, 0.14], "O27": [7.5, 10.69, 4.61], "O28": [1.39, 10.62, 3.68], "O29": [10.06, -0.73, 5.0], "O30": [4.81, 1.34, 4.69], "O31": [5.45, 10.7, 2.8], "O32": [4.74, 3.23, 2.61], "O33": [8.25, 8.43, 8.92], "O34": [5.12, 7.76, 8.53], "O35": [9.58, 11.14, 10.25], "O36": [4.48, 2.45, 9.77], "O37": [12.39, 13.31, 2.86], "O38": [6.13, 3.93, 0.17], "O39": [0.68, 5.22, 2.01], "O40": [6.35, 1.45, 1.65], "O41": [8.4, 3.33, 1.28], "O42": [7.12, 8.16, 4.42], "O43": [5.22, 9.85, 6.03], "O44": [9.83, 8.31, 3.54], "O45": [2.27, 2.15, 4.55], "O46": [6.62, 10.97, 8.75], "O47": [-0.22, 1.33, 5.84], "O48": [4.57, 4.8, 8.81], "O49": [4.4, 1.14, 7.47], "O50": [8.0, 5.59, 8.46], "O51": [9.63, 3.23, 7.26], "O52": [2.21, 7.55, 1.83], "O53": [7.51, 9.99, 11.02], "O54": [2.61, 8.08, 7.53], "O55": [3.04, 5.38, 3.61], "O56": [10.24, 8.73, 0.45], "O57": [9.45, 5.47, 3.42], "O58": [0.33, 7.6, 9.86], "O59": [11.9, 8.99, 7.14], "O60": [0.78, 7.37, 4.32], "O61": [3.47, 3.27, 6.62], "O62": [6.75, 5.18, 2.92], "O63": [2.16, 5.92, 8.65], "Sr64": [9.96, 6.74, 9.65], "Sr65": [6.41, 1.33, 10.59], "Sr66": [4.73, 6.64, 2.34], "Sr67": [5.03, 4.28, 4.93], "Sr68": [2.3, 3.32, 2.38], "Sr69": [2.48, 8.97, 5.35], "Sr70": [6.99, 7.32, 6.85], "Sr71": [1.75, 6.1, 11.19], "Sr72": [6.67, 0.59, 6.54], "Sr73": [11.78, 9.18, 2.56], "Sr74": [-0.04, 9.91, 10.06], "Sr75": [8.47, 0.95, 3.17], "Sr76": [4.3, 10.08, 8.4], "Sr77": [3.23, 9.9, 1.84], "Sr78": [10.38, 2.11, 9.43], "Sr79": [2.38, 1.46, 10.65], "Sr80": [1.27, 4.2, 7.23], "Sr81": [10.74, 3.95, 1.96], "Sr82": [6.41, 7.42, 10.43], "Sr83": [8.27, 7.2, 2.15], "Sr84": [10.73, 6.7, 5.3], "Ti85": [4.41, 4.39, 10.7], "Ti86": [0.86, 7.32, 8.16], "Ti87": [8.32, 4.26, 11.03], "Ti88": [5.77, 9.5, 4.38], "Ti89": [11.96, 0.8, 1.38], "Ti90": [1.63, 6.36, 3.08], "Ti91": [0.91, 0.54, 7.72], "Ti92": [4.81, 1.26, 2.72], "Ti93": [3.47, 1.47, 5.9], "Ti94": [6.34, 10.05, 1.13], "Ti95": [9.3, 10.22, 0.55], "Ti96": [7.97, 4.0, 7.76], "Ti97": [8.2, 10.2, 9.12], "Ti98": [0.95, 0.9, 4.45], "Ti99": [10.62, 2.98, 5.68], "Ti100": [3.86, 6.63, 7.9], "Ti101": [8.18, 4.41, 4.14], "Ti102": [8.75, 9.27, 4.61], "Ti103": [10.47, 10.13, 6.71], "Ti104": [6.5, 3.46, 2.02], "Ti105": [4.69, 3.03, 8.06]}}, "gap_in_hse06_ev": 4.8, "gap_in_r2scan_ev": 3.48, "levels": [{"charges": "0/−1", "above_valence_edge_in_hse06_ev": 4.11, "below_conduction_edge_in_hse06_ev": 0.69, "above_valence_edge_in_r2scan_ev": 3.43}, {"charges": "−1/−2", "above_valence_edge_in_hse06_ev": 5.0, "below_conduction_edge_in_hse06_ev": -0.2, "above_valence_edge_in_r2scan_ev": 3.93, "notes_on_hse06": ["Here it lies above the conduction edge, so charge −2 is at best metastable."]}, {"charges": "0/−2", "above_valence_edge_in_hse06_ev": 4.56, "below_conduction_edge_in_hse06_ev": 0.24, "above_valence_edge_in_r2scan_ev": 3.68}], "vertical_levels": [{"from_charge": "−1", "to_charge": "0", "above_valence_edge_in_hse06_ev": 2.88, "below_conduction_edge_in_hse06_ev": 1.92}, {"from_charge": "−2", "to_charge": "−1", "above_valence_edge_in_hse06_ev": 3.83, "below_conduction_edge_in_hse06_ev": 0.97}], "u_by_charge_in_hse06_ev": {"−1": 0.89}, "states_in_hse06": [{"charge": "0", "unpaired_electrons": 0, "lowest_of_the_charges_tried_at_fermi_levels": "below 4.11 eV", "unpaired_electrons_tried_in_either_method": [0], "starts": {"HSE06": 2, "r²SCAN": 2}, "largest_force_ev_per_angstrom": 0.025}, {"charge": "−1", "unpaired_electrons": 1, "carriers": "bound", "lowest_of_the_charges_tried_at_fermi_levels": "above 4.11 eV", "correction_included_in_hse06_ev": 0.12, "atoms_with_most_spin": [{"atom": "Ti96", "spin": 0.88, "bonds": "O at 1.79, O at 2.01, O at 2.01, O at 2.16, O at 2.19 Å"}], "other_minima": [{"uncorrected_energy_over_this_in_hse06_ev": 0.08, "unpaired_electrons": 1}, {"uncorrected_energy_over_this_in_hse06_ev": 0.15, "unpaired_electrons": 1}, {"uncorrected_energy_over_this_in_hse06_ev": 0.56, "unpaired_electrons": 1}], "unpaired_electrons_tried_in_either_method": [1], "starts": {"HSE06": 6, "r²SCAN": 6}, "largest_force_ev_per_angstrom": 0.045, "relaxed_positions_of_atoms_that_moved_over_0.15_angstrom": {"O1": [6.22, 8.23, 1.07], "O4": [8.09, 3.12, 9.65], "O12": [4.84, 10.46, 11.37], "O16": [10.26, 4.28, 10.91], "O26": [0.02, 1.63, 0.0], "O33": [8.12, 8.53, 9.12], "O35": [9.72, 11.03, 10.24], "O38": [6.0, 3.98, 0.23], "O50": [7.94, 5.76, 8.46], "O53": [7.53, 10.48, 11.1], "O59": [11.73, 8.94, 7.36], "Sr65": [6.45, 1.48, 10.59], "Sr69": [2.63, 8.94, 5.37], "Sr76": [4.38, 10.1, 8.57], "Sr81": [10.76, 3.96, 2.12], "Sr82": [6.37, 6.97, 10.31], "Ti87": [8.51, 4.21, 11.11]}}, {"charge": "−2", "unpaired_electrons": 0, "carriers": "bound", "correction_included_in_hse06_ev": 0.42, "trapped_pairs": [{"what": "a pair of electrons", "mainly_on": [{"atom": "Ti98", "share": 0.4, "bonds": "O at 1.87, O at 1.92, O at 1.99, O at 2.12, O at 2.12 Å"}, {"atom": "Ti93", "share": 0.33, "bonds": "O at 1.84, O at 1.89, O at 1.98, O at 2.04, O at 2.10 Å"}]}], "other_minima": [{"uncorrected_energy_over_this_in_hse06_ev": 0.24, "unpaired_electrons": 0}], "unpaired_electrons_tried_in_either_method": [0], "starts": {"HSE06": 2, "r²SCAN": 12}, "largest_force_ev_per_angstrom": 0.036, "relaxed_positions_of_atoms_that_moved_over_0.15_angstrom": {"O1": [6.21, 8.24, 1.12], "O13": [2.3, 11.45, 6.34], "O28": [1.55, 10.53, 3.73], "O33": [8.16, 8.45, 9.1], "O35": [9.72, 11.03, 10.24], "O37": [12.52, 13.27, 2.78], "O45": [2.2, 2.51, 4.7], "O47": [-0.13, 1.43, 5.91], "O53": [7.55, 10.4, 11.09], "O59": [11.76, 8.88, 7.28], "Sr73": [11.79, 9.3, 2.74], "Sr80": [1.27, 4.1, 7.1], "Sr82": [6.32, 7.09, 10.35], "Ti93": [3.4, 1.48, 5.74], "Ti98": [1.22, 0.86, 4.56]}}]}